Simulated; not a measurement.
{"formula": "K2MoO3(C2O4)·H2O", "space_group": "P2_1/c", "property": "orbital make-up of the electronic states", "method": {"name": "r²SCAN+U+rVV10 (U = 2.7 eV on Mo), with Löwdin's projections of the states", "program": "our DFT code", "known_error": "In our tests on eleven compounds of Cr to Ni, VASP's U, which acts on other orbitals than our DFT code's, gave the d states 1 to 9 points more of the valence edge, in one made the lowest empty state another band's, and moved the d states' centre up by up to 0.4 eV and the anion's p down by up to 0.6 in the five where those were compared, while another choice of orbitals often changes a share by 10 to 60% of itself."}, "notes": ["Our DFT code projects the states on free atoms' orbitals, made orthogonal by Löwdin's method, and our own script averages over energy, so counts and shares are approximate.", "A shell's centre is the mean energy of the middle 80% of its filled states, over all its element's atoms, and its marks are the means around their 10% and 90% points. Its count includes its share of the bonds, so a formally empty shell has one too.", "Energies are from the valence-band top, and states are counted down to −12 eV, or −17 for K 3p. A shell may have gaps between its marks, so its centre is a mean and needn't be a level. Weight in a distant band can pull a mark far out, and the centre too.", "The U lowers the filled states of the shell that it acts on and raises the empty ones, so these figures depend on its size.", "The shares of the highest filled and the lowest empty state are means over any states that are degenerate with them. Those within 0.3 eV can differ, since a flatter band nearby can outweigh that state.", "The rest of the states lies in shells that aren't named, such as most elements' outer s, or in no orbital, as between the atoms. Most metals' empty p shells aren't projected on, so their neighbours' counts and shares take in part of that weight.", "The remaining notes are on the crystal's structure and ground state.", "In our tests on oxides, the gap in r²SCAN with a U missed measured ones by 0.5 eV on average, and was about as often too wide as too narrow."], "caution": "Some of these results are doubtful; see the notes after them.", "structure": {"cell": {"a": 8.623, "b": 12.614, "c": 7.374, "beta": 93.75}, "sites": [["K", "4e", 0.0932, 0.1106, 0.1964], ["K", "4e", 0.3658, 0.0143, 0.7237], ["Mo", "4e", 0.4361, 0.2336, 0.4321], ["H", "4e", 0.0018, 0.6215, 0.9216], ["H", "4e", 0.0758, 0.119, 0.7703], ["C", "4e", 0.2112, 0.7456, 0.5634], ["C", "4e", 0.271, 0.6321, 0.526], ["O", "4e", 0.0515, 0.0739, 0.6658], ["O", "4e", 0.0693, 0.7381, 0.0603], ["O", "4e", 0.1774, 0.5595, 0.4937], ["O", "4e", 0.2648, 0.1946, 0.9214], ["O", "4e", 0.317, 0.6853, 0.092], ["O", "4e", 0.3846, 0.1053, 0.3675], ["O", "4e", 0.4185, 0.6236, 0.5257], ["O", "4e", 0.4746, 0.2165, 0.675]], "relaxed_in": "r²SCAN+U+rVV10 (U = 2.7 eV on Mo)", "starting_structure": "a calculated one from the Materials Project"}, "values": {"filled_shells": {"K 3p": {"electrons_per_atom": 6.0, "centre_eV": -10.82, "lower_mark_eV": -10.9, "upper_mark_eV": -10.7}, "Mo 4d": {"electrons_per_atom": 3.4, "centre_eV": -3.82, "lower_mark_eV": -5.9, "upper_mark_eV": -2.7}, "H 1s": {"electrons_per_atom": 0.4, "centre_eV": -6.37, "lower_mark_eV": -7.0, "upper_mark_eV": -3.5}, "C 2p": {"electrons_per_atom": 1.9, "centre_eV": -6.07, "lower_mark_eV": -10.3, "upper_mark_eV": -2.4}, "O 2p": {"electrons_per_atom": 4.8, "centre_eV": -2.64, "lower_mark_eV": -6.4, "upper_mark_eV": -0.4}}, "shares_within_0.3_eV_of_the_valence_band_top_percent": {"O 2p": 88, "C 2p": 5, "the rest": 6}, "shares_within_0.3_eV_of_the_conduction_band_bottom_percent": {"Mo 4d": 56, "O 2p": 32, "C 2p": 6, "the rest": 6}, "shares_of_the_highest_filled_state_percent": {"O 2p": 83, "C 2p": 8, "the rest": 8}, "shares_of_the_lowest_empty_state_percent": {"Mo 4d": 57, "O 2p": 30, "C 2p": 6, "the rest": 7}}, "ground_state": {"method": "r²SCAN+U+rVV10", "program": "our DFT code", "energy_above_hull_meV_per_atom": 92, "magnetic_order": "none"}, "notes_on_the_results": {"notes": ["What a shell has below the lowest energy that is counted, as in the 2s bands of N, O and F, is left out, so its count can be short. That limit may run through a band here, so the marks and centres of C 2p may depend on it.", "The highest energy at which K 3p holds most of the states is −10.73 eV, and the next band begins 0.45 eV above that."]}, "run_times": {"this_property": ["Our DFT code, r²SCAN+U+rVV10 single point with density of states (60 atoms, 36 k-points, 280-point k-mesh for the density of states): 9.7 min on 16 vCPUs (AMD EPYC)."]}}